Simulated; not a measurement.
{"formula": "SmN", "space_group": "Fm-3m", "property": "band gap under pressure", "method": {"name": "r²SCAN, from cells of slightly less and more volume with the shape and atoms relaxed, at 0 K", "program": "our DFT code", "known_error": "In our tests of r²SCAN on nine mostly stiff crystals without moments, the gap's dE/d ln V was on average 1.0 eV from the measured one and its dE/dP 7 meV per GPa, though a soft crystal's error per GPa can be many times that; none of those tests used our PAW files with 4f in the core."}, "notes": ["With 4f held in the core, the band edges are those of the other electrons, and the real crystal may have a 4f level between them.", "The remaining notes are on the crystal's structure and ground state.", "Sm is calculated as trivalent, with its 4f electrons held in the core, so their moment and levels are left out. Its PAW file is pslibrary's, regenerated with an added f projector that was set by agreement with VASP.", "Sm's empty 4f level may really lie below the conduction band, and narrow the gap."], "caution": "The crystal's structure or ground state is in some doubt; see the notes after the results.", "structure": {"cell": {"a": 5.054}, "sites": [["Sm", "4a", 0, 0, 0], ["N", "4b", 0.5, 0.5, 0.5]], "relaxed_in": "r²SCAN", "starting_structure": "a measured one from the Crystallography Open Database"}, "values": {"gap_slope_with_pressure_meV_per_GPa": -12.9, "gap_slope_with_log_volume_eV": 2.03, "least_direct_gap_slope_with_log_volume_eV": 3.14, "hydrostatic_bulk_modulus_GPa": 158}, "ground_state": {"method": "r²SCAN", "program": "our DFT code", "energy_above_hull_meV_per_atom": 0, "band_gap_eV": 0.19, "magnetic_order_without_4f_moments": "none"}, "notes_on_the_results": {"notes": ["With 1% less and more volume (steps of 0.01 in ln V), and the shape and atoms relaxed, the pressure changes by +1.61 and −1.54 GPa, which is a bulk modulus of 158 GPa.", "The r²SCAN gap changes by −21 meV when squeezed and by +20 meV when stretched, so dE/d ln V is 2.03 eV and dE/dP is −12.9 meV per GPa.", "The least direct gap changes by −32 meV when squeezed and by +31 meV when stretched, so its dE/d ln V is 3.14 eV and its dE/dP is −19.9 meV per GPa.", "The remaining notes are on the crystal's structure and ground state.", "In r²SCAN, a gap as narrow as this crystal's is often half the real one, or less."]}, "run_times": {"this_property": ["Our DFT code, r²SCAN relaxation in a fixed cell, 3 runs (2 atoms, 11×11×11 k-mesh, 1 step): 5 s each on 4 vCPUs (AMD EPYC), summing to 15 s.", "Our DFT code, r²SCAN single point with band energies, 2 runs (2 atoms, 9×9×9 k-mesh, bands at 133 k-points): 5 s each on 4 vCPUs (AMD EPYC).", "Together these used 1.7 vCPU-minutes."]}}